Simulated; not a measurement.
{"step": "Ti(CH3)2Cp2* → Ti(CH3)Cp2* + CH3*", "covered_by": "H*, 24 in the cell, or 13.2 a nm²", "abbreviations": {"Cp": "cyclopentadienyl, C5H5"}, "face": "C54-TiSi₂(111)", "about": "Part of a network of reactions for the thermal atomic layer deposition of TiSi2 on itself. The slab was cut from the crystal at rev-vdW-DF2's lattice (a = 4.805, b = 8.267, c = 8.541 Å), and is 6.9 Å thick, with its lowest 42% of atoms held and Si outermost. In rev-vdW-DF2 it had the lowest surface energy of 26 endings of 9 low-index faces that aren't polar, each in its smallest cell, at chemical potentials midway between those of the film's equilibria with its two neighbouring solids. In rev-vdW-DF2's tests of this slab with Cl, CO and an adatom, a finer k-mesh than the energies' moved an energy of adsorption by up to 0.01 eV (1.1%), a wider cell (where the site was the same) by 0.006 eV (0.5%), and more held layers by 0.04 eV (3.5%), where the percentages are of those energies' mean size. The film is taken to be this form of the crystal, though it may grow in another, or be amorphous.", "method": "Plane-wave PAW DFT in our DFT code. rev-vdW-DF2 made the structures and vibrations, from starts that learned potentials proposed, and r²SCAN+rVV10, optB88-vdW and RPBE are single points on those structures. optB88-vdW is close kin to rev-vdW-DF2, so their agreement shows little. RPBE has no dispersion, so it binds large fragments too weakly, to the slab and to each other. A star marks what is adsorbed. Energies are electronic, with no zero-point energy unless they say so. PET-MAD ran with D3 dispersion. The slab is Ti32Si64, with its lowest 40 atoms held, in a cell of 1.82 nm² by 27.5 Å, with a dipole correction. Its k-mesh is 2×2 shifted for structures and 2×2 shifted for energies, which are extrapolated from a Gaussian smearing of 0.2 eV. Each energy had a search for lower electronic states. rev-vdW-DF2's also tested for a magnet, and the other methods have spin only where it found one. In a bond or a structure the slab's atoms are marked (s) and the layer's (l), and z is from the slab's highest atom under the layer alone. Atoms count as bonded within 1.22 times the sum of their covalent radii plus 0.1 Å, and hollows of different stacking aren't told apart. Wavenumbers are with the slab held still, so by the reduced mass the stretch of a bond to one of its atoms is too low, by up to about half where that atom is much the lighter. The layer is held still too, so the stretch of a heavy atom's bond to one of its light atoms can be several times too low. The layer's copies are spectators, and whatever the equation names is added to them. Every structure has that same count, which stay whole on the slab but are arranged anew, and its energy is taken against the layer alone, as its own search arranged it, which needn't be the lowest way. What is added can squeeze the spectators into the rest of a small cell, which can cost more than on a wide face at this coverage. Only a metal atom that is added, bare or in a complex, may bond to spectators, and not if one of its ligands is their like. Any other bond to one counts as another species, and so as another step. Whether such a layer would form, or last at a process's temperature, isn't tested here. Each reactant and product is at its lowest found, in a cell of its own with the whole layer. But Ti(CH3)2Cp2* was sought by landing the free molecule, so a lower form may lie behind a barrier. A path may pass through such a form, and the values still count from the given one.", "the_layer_alone_in_rev-vdW-DF2": {"copies_by_their_bonds": {"H to 1 Si and 1 Ti": 18, "H to 1 Si": 5, "H to 1 Si and 2 Ti": 1}, "it_rebuilds_the_face": "It moves atoms of the slab by up to about 1.4 Å."}, "search": "The learned potential PET-MAD began 18 scans and 40 guesses with the bonds half made, tried tops in 96 further arrangements of the spectators, and refined the lowest. DFT tried 2 of its lowest paths, and a lower one may exist. Moves between sites, of the spectators too, are taken to be faster than the step.", "known_errors": ["Against 15 barriers of small molecules on Ru, Rh, Ir and NiAl, derived from measurements (three are those of functionals that match molecular beams, one of them RPBE), the mean absolute error was 0.41 eV (46% of the mean size) in rev-vdW-DF2, 0.50 (55%) in r²SCAN+rVV10, 0.35 (39%) in optB88-vdW and 0.16 (18%) in RPBE. On average rev-vdW-DF2 put the 7 from the gas 0.56 eV (77%) too low, the 5 splittings on the surface 0.29 eV (31%) too low and the 3 recombinations 0.28 eV (22%) too high. In rev-vdW-DF2, 29 differences between them of over 0.2 eV (0.87 on average) were 58% off, and 86% had the right sign. So rev-vdW-DF2 missed our pass mark (0.2 eV and 25%, with differences under 50% off and 85% right in sign). RPBE met it. Trends between faces are barely tested. No measured case had a halogen, a precursor or a large ligand, or was on Mo or a silicide.", "In all 26 whole reactions that were checked against tabulated enthalpies (of metal halides, carbonyls and RuO₄), all four methods put the way from the gaseous precursor to the film too far uphill, by a mean 1.6 to 1.9 eV a molecule (47% to 57% of the mean size). Their spread doesn't show this error, and how it's shared among the steps is unknown.", "That check is of clean faces. Among spectators only two values were checked, water's binding among O on Ru and CO's barrier to burning among O on Rh (with 0.44 of a layer, against the measured 0.5), and the mean absolute error was 0.18 eV (20% of the mean size) in rev-vdW-DF2, 0.33 (37%) in r²SCAN+rVV10, 0.18 (21%) in optB88-vdW and 0.27 (30%) in RPBE. These are too few for a pass.", "A lower arrangement may exist. A fragment that is no step's reactant has seldom had such a start.", "Of 161 random states and tops on covered faces, a search twice as long from another seed found one lower by over 0.1 eV for 29 (18%), by 1.12 eV at most, and only a higher one for 25. It found one for 1 of the 2 that had none.", "In 14 random cases with no spin in the narrower cells, VASP's r²SCAN+rVV10 gave the saddles' heights over their two ends within 0.008 eV of this program's on average (1.0% of their mean size), and 0.04 eV at worst."], "outcome": "On the lowest proposed path DFT couldn't converge this step's saddle, so the barrier is only an estimate, which may be too high or too low. The top is no stationary point: DFT relaxed it with its reacting coordinates held where PET-MAD's path was highest, and with springs on any other bond within the adsorbate that was about to part. ", "top_above_the_reactants_eV": {"clean": {"rev-vdW-DF2": 0.13, "r²SCAN+rVV10": 0.08, "optB88-vdW": 0.19, "RPBE": 0.13}}, "top_above_the_free_molecule_eV": {"clean": {"rev-vdW-DF2": -0.54, "r²SCAN+rVV10": -0.63, "optB88-vdW": -0.62, "RPBE": 0.5}}, "in_rev-vdW-DF2": {"apart": {"Ti(CH3)2Cp2*": "it lies clear of the slab"}, "at_the_top": {"bonds_to_the_slab_Å": {"C2–Si(s)": [1.92]}, "own_bonds_Å": {"Ti1–C6": 2.19, "Ti1–C10": 2.36, "Ti1–C12": 2.36, "C10–C12": 1.42, "Ti1–C14": 2.37, "C12–C14": 1.42, "Ti1–C16": 2.38, "C14–C16": 1.42, "Ti1–C18": 2.39, "C10–C18": 1.42, "C16–C18": 1.41, "Ti1–C20": 2.37, "Ti1–C22": 2.37, "C20–C22": 1.42, "Ti1–C24": 2.37, "C22–C24": 1.42, "Ti1–C26": 2.38, "C24–C26": 1.42, "Ti1–C28": 2.38, "C20–C28": 1.42, "C26–C28": 1.41}, "bader_charge_e": -0.33, "bader_charges_e": {"Ti1": 1.62, "C2": -0.68, "C6": -0.38, "C10": -0.16, "C12": -0.13, "C14": -0.16, "C16": -0.14, "C18": -0.1, "C20": -0.14, "C22": -0.12, "C24": -0.13, "C26": -0.15, "C28": -0.13}, "work_function_eV": {"the_layer_alone": 4.49, "with_it": 3.75}, "moment_of_the_cell_μB": 0.58, "wavenumbers_cm-1": "31 36 49 53 61 65 73 103 140 149 184 187 217 228 252 255 270 284 321 348 416 466 508 534 589 594 598 600 680 711 793 796 799 803 804 808 820 830 831 831 835 890 894 896 903 1005 1007 1013 1015 1053 1056 1056 1060 1127 1128 1130 1143 1250 1251 1361 1363 1365 1369 1376 1390 1403 1408 1424 1425 1433 1434 2851 2910 2972 2979 2998 3013 3122 3122 3132 3134 3138 3140 3145 3154 3156 3164", "to_the_nearest_spectators_Å": ["H27–H(l) 2.19", "H3–H(l) 2.20", "H15–H(l) 2.35"], "structure_Å": "Ti1 0.00 0.00 4.18; C2 1.50 0.12 1.68; H3 0.57 -0.42 1.92; H4 1.66 0.99 2.34; H5 2.35 -0.57 1.80; C6 1.87 0.82 4.97; H7 2.72 0.17 4.71; H8 2.08 1.83 4.59; H9 1.83 0.90 6.07; C10 -0.49 -1.63 5.81; H11 -0.90 -1.35 6.77; C12 -1.24 -1.96 4.64; H13 -2.32 -1.96 4.55; C14 -0.32 -2.28 3.61; H15 -0.58 -2.56 2.59; C16 0.99 -2.16 4.14; H17 1.92 -2.32 3.59; C18 0.89 -1.78 5.50; H19 1.71 -1.60 6.18; C20 -1.91 1.10 5.05; H21 -2.42 0.70 5.92; C22 -0.84 2.03 5.07; H23 -0.37 2.46 5.96; C24 -0.46 2.28 3.73; H25 0.34 2.94 3.40; C26 -1.30 1.52 2.88; H27 -1.26 1.50 1.79; C28 -2.19 0.78 3.70; H29 -2.95 0.09 3.34; Si(s) 1.36 0.75 -0.14; H(l) -1.89 0.12 0.22; H(l) 0.22 -2.09 0.52; H(l) -2.44 -1.87 1.33"}}, "notes": ["In RPBE the reactant lies above the free molecule at this structure, so barriers and rates from that state mean little there."], "doubts": ["The barrier to getting through the layer from the gas has no estimate here, and may be what limits this step."], "notes_on_the_results": {"doubts": ["Ti(CH3)2Cp2*, with the layer, moves an atom of the slab by about 1.36 Å, so it doesn't simply lie on the face as that was cut.", "The top, with the layer, moves an atom of the slab by about 1.36 Å, so it doesn't simply lie on the face as that was cut."]}, "run_times": ["a search for a fragment's layers with the learned potential PET-MAD (139 atoms): 2,913 s on 16 vCPUs (AMD EPYC).", "anneals by molecular dynamics, and relaxations with a learned potential, and not DFT (120 atoms): 164 s on one shared H100.", "relaxations with a learned potential, and not DFT (120 atoms): 1 s on one shared H100.", "rev-vdW-DF2 relaxation of a slab in our DFT code, 5 runs (120 atoms): 75 to 157 s each on 16 vCPUs (AMD EPYC, Intel Xeon).", "rev-vdW-DF2 single point on a slab in our DFT code, with a search for lower electronic states, 4 runs (120 to 149 atoms): 47 to 482 s each on 16 vCPUs (AMD EPYC, Intel Xeon).", "a search for a fragment's poses with the learned potential PET-MAD (125 atoms): 930 s on 16 vCPUs (AMD EPYC).", "a search for a step's saddles with the learned potential PET-MAD, 2 runs (125 to 149 atoms): 2,451 to 4,252 s each on 16 vCPUs (AMD EPYC).", "a search for a fragment's poses among spectators with the learned potential PET-MAD (149 atoms): 1,101 s on 16 vCPUs (AMD EPYC).", "rev-vdW-DF2 search for a saddle and its ends in our DFT code, with the learned potential PET-MAD choosing the steps (149 atoms): 13,227 s on 16 vCPUs (Intel Xeon).", "r²SCAN+rVV10 single point on a slab in our DFT code, with a search for lower electronic states, 2 runs (120 to 149 atoms): 116 to 697 s each on 16 vCPUs (AMD EPYC, Intel Xeon).", "optB88-vdW single point on a slab in our DFT code, with a search for lower electronic states, 2 runs (120 to 149 atoms): 78 to 228 s each on 16 vCPUs (Intel Xeon).", "RPBE single point on a slab in our DFT code, with a search for lower electronic states, 2 runs (120 to 149 atoms): 38 to 431 s each on 16 vCPUs (Intel Xeon).", "rev-vdW-DF2 force constants of an adsorbate by finite differences in our DFT code, 5 runs (149 atoms): 1,463 to 2,218 s each on 16 vCPUs (AMD EPYC, Intel Xeon)."]}